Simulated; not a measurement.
{"formula": "Y3Ru4Al12", "space_group": "P6_3/mmc", "property": "surface energy and work function", "of": {"face": "(1 0 -1 0)", "terminations": ["half a plane of Y, with 4 Al at 0.23 Å beneath it as cut", "half a plane of Y, with 4 Al at 1.03 Å beneath it as cut"]}, "method": {"name": "r²SCAN on a slab", "program": "dft", "known_error": "In our r²SCAN tests on four faces of Fe and Ni, work functions were 0.25 to 1.0 eV too low, and Fe's mean surface energy matched measurement; other magnets' are untested."}, "notes": ["The slab was started in the crystal's magnetic order, and no other was tried at the face.", "The surface stress is rough: in our test on one face of a metal, it went from 0.8 to 1.9 N/m with the mesh and the thickness.", "The cut leaves half of one plane on each side, and a face that ends in a whole plane can have very different values.", "The cut breaks 21.6 Al–Al (2.72 to 2.97 Å), 19.2 Y–Al (2.94 to 3.19 Å), 9.6 Ru–Al (2.53 to 2.67 Å), 4.8 Y–Ru (3.35 Å) and 2.4 Y–Y (3.69 Å) bonds per nm², for the two new faces together.", "The slab's two sides differ, so its energy and stress are their means, and any pair of numbers is in the order of the terminations.", "The slab is bare and stoichiometric. A learned potential (PET-OMat) chose its cut and starting positions, from which r²SCAN relaxed it, with its middle held. A reconstruction may have been missed, and no other thickness was tried."], "caution": "The crystal's structure or ground state is in some doubt; see the notes after the results.", "structure": {"cell": {"a": 8.773, "c": 9.513}, "sites": [["Y", "6h", 0.1933, 0.3866, 0.25], ["Ru", "2a", 0, 0, 0], ["Ru", "6g", 0.5, 0, 0], ["Al", "2b", 0, 0, 0.25], ["Al", "4f", "1/3", "2/3", 0.0082], ["Al", "6h", 0.5611, 0.1222, 0.25], ["Al", "12k", 0.1624, 0.3248, 0.5766]], "relaxed_in": "r²SCAN", "starting_structure": "a calculated one from the Materials Cloud three-dimensional crystals database, as copied in the data set Massive Atomic Diversity", "slab": {"atoms": 76, "thickness_A": 15.2, "surface_cell": {"a": 8.77, "b": 9.51, "gamma": 90.0}}}, "values": {"mean_surface_energy_J_per_m2": 1.63, "work_function_eV": [3.66, 3.17], "mean_tensile_surface_stress_averaged_over_directions_N_per_m": 1.8, "outer_atoms_move_out_from_slab_middle_A": [{"Y": -0.18}, {"Y": -0.3}]}, "ground_state": {"method": "r²SCAN", "program": "dft", "energy_above_hull_meV_per_atom": 0, "magnetic_order": "ferromagnetic", "kind_of_order_is_decided_in_this_method": false}, "notes_on_the_results": {"notes": ["Another cut of this face gives 1.61 J/m², as the mean of its two sides.", "The remaining notes are on the crystal's structure and ground state.", "The magnetic order is undecided, since a rougher run with opposed spins, which are slight within the atomic spheres, ended near or below parallel spins and wasn't followed up. DFT often gives a metal weak moments that the real one lacks, so this one's may not be real."]}, "run_times": {"this_property": ["The learned potential PET-OMat, first guess at the structure, which DFT may not use (38 atoms): 10 s on 4 vCPUs (AMD EPYC).", "The learned potential PET-OMat, screening and relaxations of candidate slabs, 4 runs: from 31 s (at most 96 atoms, 1 face) to 3.0 min (at most 200 atoms, 9 faces) on 16 vCPUs, summing to 6.3 min.", "r²SCAN relaxation in a fixed cell, 5 runs (76 atoms, spin-polarised, cell with vacuum): from 3.2 min (20 k-points, 5 steps) to 9.8 min (15 k-points, 8 steps) on 16 vCPUs (AMD EPYC), summing to 29 min.", "r²SCAN single point, 8 runs (spin-polarised): from 47 s (38 atoms, 7×7×7 k-mesh) to 8.5 min (76 atoms, 42 k-points, cell with vacuum) on 16 vCPUs (AMD EPYC), summing to 41 min.", "Together these used 21 vCPU-hours.", "These runs were for 5 cuts of its faces together."]}}